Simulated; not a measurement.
{"formula": "Ag8Zn3Al2", "space_group": "C2/m", "property": "electric field gradients and quadrupole couplings", "method": {"name": "r²SCAN", "program": "dft", "known_error": "In our tests on 74 crystals, 83 quadrupole couplings of various elements lay typically 10% from the measured ones, and within 25% four times in five, though small ones can be far off."}, "notes": ["The gradients are for atoms at rest. Vzz is the tensor's principal value of largest size. A coupling is the size of eQVzz/h, for the isotope's tabulated quadrupole moment Q (Stone, IAEA, INDC(NDS)-0833, 2021). A site's number counts its element's sites in the structure's order."], "caution": "Some of these results are doubtful; see the notes after them.", "structure": {"cell": {"a": 11.325, "b": 7.455, "c": 5.412, "beta": 99.35}, "sites": [["Ag", "4i", 0.1971, 0, 0.2987], ["Ag", "4i", 0.4107, 0, 0.6356], ["Ag", "8j", 0.1211, 0.3113, 0.9241], ["Zn", "2a", 0, 0, 0], ["Zn", "4h", 0, 0.173, 0.5], ["Al", "4i", 0.1972, 0, 0.779]], "relaxed_in": "r²SCAN", "starting_structure": "a calculated one from the Alexandria database"}, "values": {"sites": {"Ag1": {"Vzz_1e21_V_per_m2": 6.49, "asymmetry": 0.88}, "Ag2": {"Vzz_1e21_V_per_m2": 6.48, "asymmetry": 0.98}, "Ag3": {"Vzz_1e21_V_per_m2": -4.87, "asymmetry": 0.53}, "Zn1": {"Vzz_1e21_V_per_m2": -3.85, "asymmetry": 0.59, "isotope": "67Zn", "quadrupole_coupling_size_MHz": 11.3, "highest_NQR_line_MHz": 3.21}, "Zn2": {"Vzz_1e21_V_per_m2": 3.9, "asymmetry": 0.52, "isotope": "67Zn", "quadrupole_coupling_size_MHz": 11.5, "highest_NQR_line_MHz": 3.3}, "Al": {"Vzz_1e21_V_per_m2": 1.37, "asymmetry": 0.74, "Vzz_axis": "along b", "isotope": "27Al", "quadrupole_coupling_size_MHz": 4.85, "highest_NQR_line_MHz": 1.34}}}, "ground_state": {"method": "r²SCAN", "program": "dft", "energy_above_hull_meV_per_atom": 85, "magnetic_order": "none"}, "notes_on_the_results": {"notes": ["By Löwdin's projections, Al's p orbital along the axis of Vzz holds 0.92 electrons, and the two across it 1.07 each on average. These counts move charge from anions to cations, so they compare only between sites with like neighbours, and to about 0.03 electron. In our tests an imbalance of under 0.2 electron followed the gradient poorly.", "At Ag1, Ag2, Ag3, Zn1 and Zn2, a coarser mesh of k-points may change the gradient by up to a quarter, or by 0.04 × 10²¹ V/m² where it is small.", "Where the asymmetry is near 1, Vzz's sign and axis say little."]}, "run_times": {"this_property": ["r²SCAN single point with electric field gradients, 2 runs (13 atoms): 10 s (432 k-points) and 61 s (864 k-points) on 16 vCPUs.", "r²SCAN single point (13 atoms, 432 k-points): 41 s on 16 vCPUs (Intel Xeon).", "Together these used 30 vCPU-minutes."]}}